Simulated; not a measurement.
{"film": "amorphous In₂O₃", "defect": "one added H", "method": "Plane-wave PAW DFT in VASP 6.6.1, with the potentials In_d, Ga_d_GW, Zn, O and H, at 450 eV, in a periodic amorphous cell of about 72 metal atoms, made self-consistent at the one k-point (¼, ¼, ¼). Each run begins with a rough one in PBEsol, which in a charged cell gives a BRMIX warning, as it starts from neutral atoms. Every run is a single point at a structure that r²SCAN relaxed in our DFT code, in a cell that a learned potential had quenched. A defect's structure is a minimum from a search about one site. It needn't be the lowest there, nor its charge the stable one. The cell has one defect for about 100 O, and a uniform background cancels any charge. Its O are matched to the perfect film's by the least movement, which also names any vacant site, and a distance from the defect is from the nearest of that site and its H. r²SCAN and LAK are meta-GGAs, and HSE06 is a screened hybrid. A quadrupole coupling, as NMR sees it, is C_Q = eQV_zz/h, where V_zz is the largest principal value in size of the electric field gradient at the nucleus, with the atoms at rest and no spin. η is that tensor's asymmetry, from 0 to 1, and near 1 the sign of C_Q means little. Q is 2.85783 for ²H, −25.58 for ¹⁷O, 772 for ¹¹⁵In, 107 for ⁷¹Ga and 122 for ⁶⁷Zn, in mb (Pyykkö, Mol. Phys. 116, 1328, 2018), the last good to 8%. The cores are frozen, so their polarisation is left out. The atoms described are any H, any hydroxyl's O, the nearest metal to any H on metal and, where electrons are trapped, the nearby metal or pair of metals whose spheres gain most s electrons in r²SCAN. Beside an H, those must also match the metals that hold the electrons in our DFT code. If that leaves no O or no metal, the most changed one is added, which is that within 4 Å whose 1s level the defect moves most, up or down. In, Ga and Zn count as bonded to O within 2.65, 2.35 and 2.5 Å, and to H within 2.45, 2.2 and 2.25, and H to O within 1.3.", "film's_making": "The film is modelled by 7 cubic, periodic and stoichiometric cells of 180 atoms, with no surface and no hydrogen of their own. A learned potential cooled each from a melt, at 30 K/ps from 1,900 to 700 K, at no pressure. Most compositions were cooled more slowly, but those like this one then tend to crystallise. 5 more of this film's cells were dropped for beginning to crystallise. r²SCAN relaxed the cells to zero pressure, though a cube keeps a shear stress of about 1 GPa, and aged them: it put a vacancy (neutral, and +2) or a proton at each O, or a hydride beside each metal atom, relaxed, undid that and relaxed again, and kept any form that was over 0.04 eV lower with no O–O or metal–metal bond. A wider search can still find lower ones. A sputtered or ALD film isn't made so, and its structure may differ.", "known_errors": "Against PySCF's r²SCAN with all electrons in 11 small molecules, the gradients at In, Ga and Zn were on average 10 to 12% too small with the usual potentials, and 2 to 4% with semicore ones, which free the next s and p shells. With either they were about 4% too small at O, and 3% too large at H. In four cells of amorphous InGaZnO₄, semicore potentials raised In's by 10%, Ga's by 9% and Zn's by 4%. No value here is corrected for that. In five defects' cells with the usual potentials, a cutoff of 600 eV or four k-points moved an element's in r²SCAN by under 1% on average. No larger cell was tried, and no second code has repeated a film.", "lab_check": "Against seven measured couplings of Zn, Ga and O in crystalline oxides and hydroxides, r²SCAN's median miss was 20%, which misses our bar of 15%, LAK's 20% and HSE06's 18%. r²SCAN's were 20 to 26% too small at three Ga, 43% at the one Zn, and up to 17% too large at three O. With semicore potentials, which we tried afterwards, its median miss was 18%. We found none at In or H, or in a film.", "series": "Quadrupole couplings: added H atoms in amorphous In₂O₃", "cell": {"name": "cell 5, site 153", "atoms_with_no_defect": "In72 O108", "side_Å": 13.43, "film's_density_g/cm³": 6.77}, "charge": "−1", "hydrogen_is": "H on metal", "atoms_within_4_Å_of_the_defect_or_described_below,_by_their_numbers_in_this_cell,_xyz_in_Å": "H 180: 0.00 0.00 0.00; In 63: 0.00 -1.25 -1.48; In 34: 0.12 1.64 1.28; O 153: 2.14 -1.34 -0.83; O 100: -1.56 0.70 2.05; O 178: 1.95 1.85 0.30; O 151: -2.03 -1.81 -0.40; O 81: -1.38 0.13 -2.39; In 45: -1.86 -1.35 1.74; O 141: -0.09 -2.43 1.83; O 79: -0.27 3.05 -0.37; In 43: 1.94 -2.39 1.15; In 71: 1.44 2.55 -1.63; In 20: 3.38 0.33 -0.28; In 29: -3.18 -0.29 -1.46; O 132: 3.14 -0.70 1.66; O 140: -3.38 1.57 -0.46; O 88: 0.72 -3.34 -1.62; O 172: 1.82 1.51 2.97; O 106: 0.74 -1.23 -3.54", "about_this_form": ["This form came from a search for H on metal, which usually isn't the lowest at this charge: in r²SCAN a hydroxyl beside a metal–metal bond is often lower."], "nuclei": [{"nucleus": "²H of atom 180", "is": "an H on metal", "neighbours_(and_how_many_O_each_metal_has)": "In at 1.94 Å (5 O), In at 2.08 Å (5 O); nearest O at 2.66 and 2.67 Å", "C_Q_MHz": {"r²SCAN": 0.05, "LAK": 0.052, "HSE06": 0.052}, "η": {"r²SCAN": 0.09, "LAK": 0.09, "HSE06": 0.09}}, {"nucleus": "¹⁷O of atom 106", "is": "the most changed O within 4 Å", "neighbours_(and_how_many_O_each_metal_has)": "In at 2.09 Å (6 O), In at 2.12 Å (6 O), In at 2.19 Å (5 O)", "from_the_defect_Å": 3.82, "in_the_perfect_film": "In at 2.18 Å (6 O), In at 2.21 Å (6 O), In at 2.37 Å (5 O), In at 2.38 Å (6 O)", "moved_from_there_Å": 0.45, "in_the_perfect_film_in_r²SCAN": {"C_Q_MHz": 3.96, "η": 0.2}, "C_Q_MHz": {"r²SCAN": 3.92, "LAK": 3.53, "HSE06": 4.25}, "η": {"r²SCAN": 0.58, "LAK": 0.59, "HSE06": 0.58}}, {"nucleus": "¹¹⁵In of atom 63", "is": "the nearest metal to an H on metal", "neighbours": "O at 2.16, 2.19, 2.21, 2.24 and 2.36 Å; H at 1.94 Å; nearest metal In at 2.96 Å", "from_the_defect_Å": 1.94, "in_the_perfect_film": "O at 2.15, 2.18, 2.25, 2.26, 2.27 and 2.38 Å; nearest metal In at 2.98 Å", "moved_from_there_Å": 0.2, "in_the_perfect_film_in_r²SCAN": {"C_Q_MHz": -173, "η": 0.64}, "C_Q_MHz": {"r²SCAN": 205, "LAK": 202, "HSE06": 217}, "η": {"r²SCAN": 0.71, "LAK": 0.72, "HSE06": 0.72}}], "other_atoms_within_4_Å": {"columns": "the atom (and its neighbours), its distance from the defect in Å, C_Q in MHz in the perfect film in r²SCAN, the same here in r²SCAN, LAK and HSE06, and η here in r²SCAN", "rows": ["In 34 (5 O and 1 H, was 6 O) 2.08 -349 -277 -276 -295 0.69", "O 153 (In4) 2.66 -2.82 2.00 1.88 2.15 0.56", "O 100 (In3) 2.67 4.06 4.41 3.94 4.71 0.62", "O 178 (In4) 2.70 2.22 1.65 1.54 1.74 0.75", "O 151 (In4) 2.75 1.72 1.97 1.92 2.04 0.47", "O 81 (In3) 2.77 4.55 4.94 4.49 5.27 0.50", "In 45 (5 O, was 6 O) 2.88 -209 -181 -180 -191 0.45", "O 141 (In3, was In4) 3.04 2.04 -3.46 -3.20 -3.69 0.42", "O 79 (In4) 3.08 -1.31 -1.55 -1.49 -1.62 0.41", "In 43 (6 O) 3.29 178 -175 -174 -185 0.69", "In 71 (5 O) 3.35 178 185 183 197 0.63", "In 20 (6 O) 3.41 -140 -128 -124 -135 0.97", "In 29 (5 O) 3.51 -150 142 139 151 0.98", "O 132 (In4) 3.62 3.14 2.88 2.66 3.10 0.64", "O 140 (In3) 3.76 4.76 4.90 4.37 5.26 0.58", "O 88 (In3, was In4) 3.78 -2.55 -3.46 -3.26 -3.67 0.78", "O 172 (In4) 3.80 2.02 2.31 2.12 2.47 0.38"]}, "run_times": ["r²SCAN ground state, with core levels and field gradients, in VASP, 2 runs (180 to 181 atoms): 603 to 911 s each on 16 vCPUs (AMD EPYC, Intel Xeon).", "LAK ground state, with core levels and field gradients, in VASP (181 atoms): 504 s on 16 vCPUs (AMD EPYC).", "HSE06 ground state, with core levels and field gradients, in VASP (181 atoms): 4,132 s on 16 vCPUs (AMD EPYC)."]}